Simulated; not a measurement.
{"formula": "SmS", "space_group": "Fm-3m", "property": "relaxed structure and ground state", "method": {"name": "LDA", "program": "dft", "in_general": "The crystal is relaxed with density functional theory in a plane-wave PAW code, using LDA, the local density approximation, with spin. DFT starts from a learned potential's guess (PET-MAD or PET-OMat) where that lies near the starting structure, and from the starting structure too where the guess goes far. A few collinear magnetic orders are tried wherever a moment survives, and the relaxation keeps the starting symmetry unless such an order lowers it. All this is at 0 K, for perfectly ordered crystals, without zero-point energy, spin–orbit coupling, a Hubbard U or long-range dispersion forces.", "caveats": ["The formation energy may be measured from another state of elemental Sm than the real one, which is trivalent (Temmerman et al., arXiv:cond-mat/0610263). With 4f in the valence, our tests mostly made that metal partly or wholly divalent.", "Sm's 4f electrons are in the valence, without spin–orbit coupling or multiplets, so its moment is a spin moment alone. The real Sm²⁺ ion has no moment in its ground state, since its orbital moment cancels its spin. So the magnetic order here isn't real, though in our tests with r²SCAN+U it moved the gap by 0.5 eV.", "The ground state's runs didn't search the filling of the open d or f shell, so a state of lower energy, perhaps with a gap, may have been missed.", "Its PAW files were made for PBE, and in tests two programs' LDA formation energies typically differed by 0.01 eV per atom, and by 0.02 in oxides.", "Its ground states have the 4f electrons of Sm in the valence, without multiplets, so a moment is a spin moment alone. The real Sm²⁺ ion has no moment in its ground state, since its orbital moment cancels its spin. So the magnetic order here isn't real, though in our tests with r²SCAN+U it moved the gap by 0.5 eV."]}, "notes": ["Sm's 4f electrons are in the valence, without spin–orbit coupling or multiplets, so its moment is a spin moment alone. The real Sm²⁺ ion has no moment in its ground state, since its orbital moment cancels its spin. So the magnetic order here isn't real, though in our tests with r²SCAN+U it moved the gap by 0.5 eV.", "The formation energy may be measured from another state of elemental Sm than the real one, which is trivalent (Temmerman et al., arXiv:cond-mat/0610263). With 4f in the valence, our tests mostly made that metal partly or wholly divalent."], "values": {"volume_Å3_per_atom": 22.27, "density_g_per_cm3": 6.8, "formation_energy_eV_per_atom": -2.326, "band_gap_eV": 0.0, "magnetic_order": "ferromagnetic", "net_spin_moment_μB_per_formula_unit": 5.83, "largest_atomic_spin_moment_μB": 5.54}, "structure": {"cell": {"a": 5.627}, "sites": [["Sm", "4a", 0, 0, 0], ["S", "4b", 0.5, 0.5, 0.5]], "relaxed_in": "LDA", "starting_structure": "a measured one from the Crystallography Open Database", "before_relaxation": {"space_group": "Fm-3m", "cell": {"a": 5.97}, "sites": [["Sm", "4a", 0, 0, 0], ["S", "4b", 0.5, 0.5, 0.5]]}}, "measured": ["Measured at an unlisted temperature: a = 5.970 Å (Wyckoff, Crystal Structures, volume 1, 1963; COD 9008719). The relaxed volume is 16.3% smaller."], "notes_on_the_results": {"notes": ["Relaxed SmS: space group Fm-3m, 2 atoms in the primitive cell, 22.27 Å³ per atom, 6.80 g/cm³", "Neighbours: Sm has 6 S at 2.81 Å [SmS₆ octahedron]. S has 6 Sm at 2.81 Å. The shortest Sm–Sm distance is 3.98 Å.", "DFT ends in this structure both from the starting structure and from a learned potential's guess.", "Formation energy: −2.326 eV per atom, from rhombohedral Sm (space group R-3m, ferromagnetic in LDA) and orthorhombic S₈ (space group Fddd).", "Magnetism: ferromagnetic, with a net moment of 5.83 μB per formula unit (μ₀M = 1.525 T). The pairs that S bridges at over 140° are Sm–S–Sm at 5.63 Å (180°). The moments within atomic spheres, whose radii are about 0.4 of each atom's shortest bond and so grow with it, are Sm 5.54, S −0.05 μB.", "This is the lowest state found from 13 collinear starts. On the structure relaxed from parallel spins, rougher runs with fewer k-points give the states these energies in meV per Sm, by the share of Sm–Sm pairs that are opposed: parallel, 0; 1/4 at 3.98 Å and half at 5.63 Å, +11.4; half at 3.98 Å and all at 5.63 Å, +39; 2/3 at 3.98 Å and none at 5.63 Å, +40. With each relaxed and with the full k-points, the best other state lies 12.4 meV per Sm higher. The best other state turns over less often than the simplest orders do, as with two layers up and two down, or unevenly, as with one spin in four. The lowest of those simplest orders lies at +40 meV per Sm with the full k-points. The list leaves out further states, from +53 up.", "Band gap (LDA): none, so it is a metal. The density of states at the Fermi level, averaged over about 0.1 eV, is 6.19 per eV per atom. Its spin polarisation is 97%, in favour of the majority spin."]}, "run_times": {"this_calculation": ["The learned potential PET-OMat, first guess at the structure, which DFT may not use (2 atoms): 8 s on 4 vCPUs (AMD EPYC).", "LDA single point, 18 runs (spin-polarised): from 2 s (2 atoms, 6×6×6 k-mesh) to 88 s (4 atoms, 864 k-points, light settings) on 4 vCPUs (Intel Xeon), summing to 7.3 min.", "LDA single point (8 atoms, 1,728 k-points, spin-polarised): 65 s on 16 vCPUs (Intel Xeon).", "LDA relaxation, with its SCF unconverged, 2 runs (2 atoms, spin-polarised): 21 s (13×13×13 k-mesh, 1 step) and 1.7 min (6,912 k-points) on 4 vCPUs (Intel Xeon).", "LDA relaxation, 5 runs (spin-polarised): from 33 s (4 atoms, 2,704 k-points, 5 steps) to 2.2 min (8 atoms, 1,728 k-points, 4 steps) on 16 vCPUs (Intel Xeon), summing to 6.7 min.", "LDA relaxation, 3 runs (spin-polarised): from 11 s (2 atoms, 9×9×9 k-mesh, 5 steps) to 78 s (4 atoms, 400 k-points, 4 steps) on 4 vCPUs (Intel Xeon), summing to 1.9 min.", "LDA single point with band energies (2 atoms, 6,912 k-points, bands at 177 k-points, spin-polarised): 66 s on 4 vCPUs (Intel Xeon).", "Together these used 2.9 vCPU-hours."]}}